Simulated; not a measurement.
{"formula": "Ti2Ni9Zn", "space_group": "P4/mmm", "property": "plasma frequency and Fermi velocity", "method": {"name": "r²SCAN", "program": "The DFT code and BoltzTraP2 26.3.1", "known_error": "In our tests on 28 metals, its plasma frequencies missed the measured ones by 13% in the median and were mostly too high, most of all in the magnets Fe and FeSn, at 1.7 and 2.6 times the measured."}, "notes": ["BoltzTraP2 interpolated the bands from 945 irreducible k-points. The sums over the Fermi surface are at 300 K, without spin–orbit coupling. The plasma frequency is Drude's, unscreened. All electrons are taken to have one mean free path λ, which isn't calculated. Correlations that make electrons heavier are left out.", "These are the figures of the magnetic order that is given, and can change much with that order.", "The remaining notes are on the crystal's structure and ground state.", "r²SCAN can give a metal moments that are too large, or that the real one lacks, and can choose the wrong order."], "caution": "The crystal's structure or ground state is in some doubt; see the notes after the results.", "values": {"plasma_frequency_eV": 2.56, "rms_fermi_velocity_1e5_m_per_s": 2.41, "resistivity_times_mean_free_path_1e-16_ohm_m2": 23.7, "lowest_plasma_frequency_eV": 2.19, "highest_plasma_frequency_eV": 2.73, "resistivity_times_mean_free_path_along_best_axis_1e-16_ohm_m2": 20.0, "resistivity_times_mean_free_path_along_worst_axis_1e-16_ohm_m2": 37.4, "spin_polarisation_of_current_percent": -2}, "structure": {"cell": {"a": 3.564, "c": 10.631}, "sites": [["Ti", "2g", 0, 0, 0.329], ["Ni", "1c", 0.5, 0.5, 0], ["Ni", "2e", 0, 0.5, 0.5], ["Ni", "2h", 0.5, 0.5, 0.3326], ["Ni", "4i", 0, 0.5, 0.1644], ["Zn", "1a", 0, 0, 0]], "relaxed_in": "r²SCAN", "starting_structure": "a calculated one from the Alexandria database"}, "ground_state": {"method": "r²SCAN", "program": "dft", "energy_above_hull_meV_per_atom": 0, "magnetic_order": "ferromagnetic", "kind_of_order_is_decided_in_this_method": false}, "notes_on_the_results": {"notes": ["The plasma frequency is 2.73 eV in the ab plane and 2.19 along c, with a root mean square of 2.56.", "The resistivity times λ is 20.0 × 10⁻¹⁶ Ω m² in the ab plane and 37.4 along c, with a harmonic mean of 23.7.", "The mean plasma frequency is 1.80 eV for the majority spin and 1.82 eV for the minority spin, which add in squares. In these sums the two spins have 0.06 and 0.42 states per eV and atom, with root-mean-square velocities of 4.71 and 1.84 × 10⁵ m/s. With one relaxation time, the current's spin polarisation is 2%, in favour of the minority spin.", "The remaining notes are on the crystal's structure and ground state.", "The magnetic order is undecided, since the lowest states are too close to rank with confidence."]}, "run_times": {"this_property": ["r²SCAN single point with band energies, 9 runs (12 atoms, 784 k-points, spin-polarised): from 18 s (bands at 60 k-points) to 43 s (bands at 320 k-points) on 16 vCPUs (AMD EPYC), summing to 4.8 min.", "BoltzTraP2, band interpolation and Boltzmann transport, 4 runs (12 atoms, 21 bands): from 8 s (60 irreducible k-points) to 16 s (945 irreducible k-points) on 4 vCPUs (AMD EPYC), summing to 40 s.", "Together these used 79 vCPU-minutes."]}}